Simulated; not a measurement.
{"fragment": "CH3N(CH3)CH2CHN(CH3)CH3", "formula": "C6H15N2", "face": "CoSi₂(111)", "about": "Part of a network of reactions for the thermal atomic layer deposition of CoSi2 on itself. The slab was cut from the crystal at rev-vdW-DF2's lattice (a = 5.349 Å), and is 10.7 Å thick, with its lowest 50% of atoms held and Si outermost. In rev-vdW-DF2 it had the lowest surface energy of 18 endings of 9 low-index faces that aren't polar, each in its smallest cell, at chemical potentials midway between those of the film's equilibria with its two neighbouring solids. In rev-vdW-DF2's tests of this slab with Cl, CO and an adatom, a finer k-mesh than the energies' moved an energy of adsorption by up to 0.02 eV (1.6%), a wider cell (where the site was the same) by 0.01 eV (1.2%), and more held layers by 0.09 eV (7.5%), where the percentages are of those energies' mean size.", "method": "Plane-wave PAW DFT. rev-vdW-DF2 made the structures and vibrations, from starts that learned potentials proposed, and r²SCAN+rVV10, optB88-vdW and RPBE are single points on those structures. optB88-vdW is close kin to rev-vdW-DF2, so their agreement shows little, and RPBE has no dispersion, so it binds large fragments too weakly. A star marks what is adsorbed. Each fragment is alone in its cell on a clean face, where a film that grows is crowded and rough. Energies are electronic, with no zero-point energy unless they say so. The slab is Co36Si72, with its lowest 54 atoms held, in a cell of 1.12 nm² by 27.5 Å, with a dipole correction. Its k-mesh is 2×2 shifted for structures and 3×3 shifted for energies, which are extrapolated from a Gaussian smearing of 0.2 eV. Each energy had a search for lower electronic states. rev-vdW-DF2's also tested for a magnet, and the other methods have spin only where it found one. Free molecules and solids were relaxed in rev-vdW-DF2 too, in cells and meshes of their own, and each method has one cutoff for them and the slab. Atoms count as bonded within 1.22 times the sum of their covalent radii plus 0.1 Å, and hollows of different stacking aren't told apart. Wavenumbers are with the slab held still, so by the reduced mass the stretch of a bond to one of its atoms is too low, by up to about half where that atom is much the lighter.", "search": "The learned potential PET-MAD relaxed 112 starts, which were made by docking it at random sites. It then tried 96 changes to the lowest. Another learned potential relaxed 144 more starts. DFT relaxed 2 of the proposed structures.", "known_errors": ["Against 9 binding energies of H, O and small molecules on Ru, Rh and Ir, derived from measurements, the mean absolute error was 0.33 eV (29% of the mean size) in rev-vdW-DF2, 0.49 (43%) in r²SCAN+rVV10, 0.33 (29%) in optB88-vdW and 0.29 (25%) in RPBE. In rev-vdW-DF2, all of them were too strong. RPBE's error is mostly that of NH₃ and two alkanes, which it binds too weakly or not at all. In rev-vdW-DF2, 7 differences between them of over 0.2 eV (0.61 on average) were 25% off, and 100% had the right sign. So rev-vdW-DF2 missed our pass mark (0.2 eV and 25%, with differences under 50% off and 85% right in sign). Trends between faces are barely tested. No measured case had a halogen, a precursor or a large ligand, or was on Mo or a compound.", "A random 75 early fragments were searched again, about three times as hard and from another seed. In rev-vdW-DF2 that found a state over 0.1 eV lower (3% of a mean formation energy) in 6 of them, by at most 0.8 eV. The larger ones among them had had about 50 to 65 starts on PET-MAD, where later ones have 112."], "first_starts_that_became_something_else_on_PET-MAD": {"CH3N(CH3)CHCH2* + N(CH3)2*": 1}, "formation_energy_eV": {"reaction": "6 CH4(g) + 2 NH3(g) → CH3N(CH3)CH2CHN(CH3)CH3* + 7.5 H2(g)", "rev-vdW-DF2": 4.49, "r²SCAN+rVV10": 4.88, "optB88-vdW": 4.48, "RPBE": 7.73, "range": "3.25 eV, 60% of their mean size (0.40 eV without RPBE)", "signs": "agree"}, "in_rev-vdW-DF2": {"bonded": "N to 1 Si (×2); C to 1 Co", "bonds_to_the_slab_Å": {"N5–Si(s)": [1.96], "C10–Co(s)": [2.11], "N15–Si(s)": [2.04]}, "own_bonds_Å": {"C1–N5": 1.48, "N5–C6": 1.49, "N5–C10": 1.54, "C10–C12": 1.52, "C12–N15": 1.48, "N15–C16": 1.48, "N15–C20": 1.49}, "bader_charge_e": -0.47, "bader_charges_e": {"C1": 0.29, "N5": -1.15, "C6": 0.28, "C10": 0.02, "C12": 0.29, "N15": -1.12, "C16": 0.28, "C20": 0.27}, "work_function_eV": {"clean": 5.15, "with_it": 3.2}, "d_band_centre_of_the_bonded_atoms_when_clean_eV": -1.26, "largest_move_of_a_slab_atom_Å": 0.34, "poses_and_their_eV_above_it_on_the_structures_mesh": [["N to 1 Si (×2); C to 1 Co", 0.0], ["N to 1 Si (×2); C to 1 Co and 1 Si", 0.12]], "structure_Å": "C1 0.00 0.00 2.55; H2 0.89 -0.28 1.98; H3 0.29 0.23 3.59; H4 -0.72 -0.83 2.52; N5 -0.62 1.20 1.95; C6 -1.82 1.56 2.75; H7 -2.32 2.44 2.31; H8 -1.54 1.74 3.80; H9 -2.52 0.72 2.69; C10 0.47 2.27 1.70; H11 1.36 1.87 2.20; C12 0.08 3.58 2.38; H13 -0.87 3.97 1.98; H14 0.00 3.48 3.48; N15 1.10 4.61 2.08; C16 0.69 5.91 2.68; H17 0.74 5.84 3.78; H18 1.37 6.69 2.32; H19 -0.33 6.15 2.35; C20 2.43 4.24 2.61; H21 3.11 5.09 2.47; H22 2.84 3.38 2.06; H23 2.35 3.99 3.68; Si(s) -0.94 1.13 0.02; Co(s) 0.97 2.35 -0.35; Si(s) 1.08 4.62 0.04"}, "run_times": ["a search for a fragment's poses with the learned potential PET-MAD (131 atoms): 863 s on 16 vCPUs (AMD EPYC).", "relaxations with a learned potential, and not DFT (131 atoms): 28 s on one shared H100.", "rev-vdW-DF2 relaxation of a slab, 3 runs (108 to 131 atoms): 32 to 213 s each on 16 vCPUs (AMD EPYC, Intel Xeon).", "rev-vdW-DF2 single point on a slab, with a search for lower electronic states, 3 runs (108 to 131 atoms): 19 to 296 s each on 16 vCPUs (AMD EPYC).", "r²SCAN+rVV10 single point on a slab, with a search for lower electronic states, 2 runs (108 to 131 atoms): 115 to 160 s each on 16 vCPUs (AMD EPYC).", "optB88-vdW single point on a slab, with a search for lower electronic states, 2 runs (108 to 131 atoms): 45 to 53 s each on 16 vCPUs (AMD EPYC).", "RPBE single point on a slab, with a search for lower electronic states, 2 runs (108 to 131 atoms): 34 to 117 s each on 16 vCPUs (AMD EPYC, Intel Xeon).", "rev-vdW-DF2 force constants of an adsorbate by finite differences in the DFT code, 4 runs (131 atoms): 493 to 1,513 s each on 16 vCPUs (AMD EPYC, Intel Xeon)."]}